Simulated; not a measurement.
{"material": "amorphous Ta₅₀Bi₃₄Ti₁₆ oxide", "nominal_atomic_percent": {"Bi": 11.04, "O": 67.53, "Ta": 16.23, "Ti": 5.19}, "how_its_cells_were_made": "The learned potential PET-MAD-S 1.6 cooled 6 melts of about 101 atoms (starting temperature 4100 to 4500 K) at 91 to 99 K/ps, with its pressure corrected to DFT's, to 45% of their starting temperature, and then to 300 K in a few ps. VASP, in r²SCAN+rVV10 without spin, then relaxed each glass's atoms and volume at 0 K. Springs kept the hot anions from pairing. So fast a quench leaves more disorder than a real glass has, and the composition may really crystallise or unmix.", "cell": "Number 3 of 6. One cell's values scatter about the glass's.", "atoms_in_the_cell": {"Bi": 10, "O": 67, "Ta": 16, "Ti": 6}, "structure": {"method": "A learned potential's quench, last relaxed in r²SCAN+rVV10 by our DFT code.", "cubic_cell_side_angstrom": 11.056, "positions_angstrom": {"Bi": [[0.94, 2.32, 9.31], [2.04, 1.88, 3.62], [3.48, 8.15, 3.42], [8.8, 6.99, 2.39], [7.15, 8.47, 10.28], [3.03, 10.26, 10.65], [3.89, 2.74, 6.57], [1.47, 11.04, 6.56], [9.05, 5.69, 5.91], [5.39, 10.61, 5.79]], "O": [[3.87, 8.55, 5.67], [3.13, 9.9, 8.18], [9.59, 1.04, 9.88], [0.59, 5.46, 0.39], [1.14, 8.97, 3.92], [9.91, 2.35, 1.28], [1.79, 6.47, 4.57], [7.63, 4.9, 8.26], [2.92, 3.37, 9.6], [3.69, 1.22, 0.22], [9.92, 8.5, 6.35], [9.44, 0.14, 5.32], [1.22, 0.24, 10.15], [5.17, 3.16, 0.07], [9.95, 6.23, 8.81], [2.26, 1.66, 7.62], [5.98, 5.6, 6.0], [1.36, 2.88, 0.47], [0.11, 6.17, 6.58], [8.87, 9.41, 9.08], [3.58, 1.03, 5.26], [10.07, 6.78, 4.3], [7.31, 10.64, 7.53], [7.58, 4.14, 11.06], [8.64, 7.0, 10.95], [2.48, 6.5, 2.05], [5.61, 1.59, 7.3], [3.31, 3.69, 2.21], [10.93, 11.05, 7.92], [8.62, 2.29, 3.76], [1.37, 8.3, 6.88], [9.77, 3.87, 10.19], [7.71, 5.61, 4.08], [6.02, 6.09, 2.04], [7.47, 9.15, 5.41], [7.38, 1.79, 1.16], [10.01, 3.95, 5.4], [6.32, 3.73, 2.31], [10.2, 10.1, 0.5], [6.43, 6.13, 10.13], [0.85, 3.97, 2.99], [1.18, 5.01, 8.91], [2.67, 6.42, 7.71], [5.33, 0.98, 2.18], [4.25, 9.09, 1.47], [7.51, 10.98, 2.71], [4.25, 5.82, 3.93], [1.66, 9.13, 1.05], [10.84, 7.66, 1.72], [7.04, 1.73, 9.75], [4.98, 7.61, 8.2], [4.67, 4.91, 8.35], [7.5, 7.53, 7.72], [0.34, 8.5, 9.37], [9.56, 9.38, 3.24], [0.66, 0.33, 2.65], [5.26, 9.66, 3.75], [9.47, 5.04, 1.88], [7.11, 8.74, 1.36], [2.3, 7.06, 10.08], [8.63, 2.15, 6.95], [5.81, 10.62, 11.02], [0.52, 1.7, 5.26], [5.86, 3.17, 4.54], [2.66, 3.71, 4.86], [6.78, 0.77, 4.81], [3.96, 5.25, 0.04]], "Ta": [[9.66, 2.12, 5.35], [5.85, 4.94, 0.57], [8.7, 2.34, 10.89], [0.44, 7.68, 5.17], [8.57, 5.42, 9.86], [1.37, 7.13, 0.76], [5.99, 4.97, 3.85], [0.03, 9.76, 2.13], [10.54, 10.22, 9.62], [5.85, 10.03, 1.95], [6.81, 1.92, 3.19], [0.63, 6.79, 8.29], [3.37, 8.23, 7.38], [6.11, 6.04, 7.76], [10.92, 3.98, 1.41], [3.07, 5.28, 9.35]], "Ti": [[3.24, 3.06, 0.51], [8.38, 9.02, 7.11], [8.31, 10.32, 4.28], [2.54, 5.0, 3.63], [7.26, 1.32, 7.91], [5.75, 1.39, 0.21]]}}, "density": {"method": "The volume that VASP's r²SCAN+rVV10 gave after the learned potential's quench.", "known_error": "It was 4% from the measured density (root mean square) in 45 oxide glasses and dense films.", "g_per_cm3": 7.79}, "thermal_conductivity": {"method": "Calculated by the harmonic theory of Allen and Feldman, in r²SCAN+rVV10 without spin, by our plane-wave PAW DFT code. That relaxed the cell's atoms again at its volume, to 0.003 eV/Å, and found its force constants by perturbation theory, at 500 eV and Γ. They were interpolated to 4×4×4 wavevectors, with the long-ranged forces of the Born charges. A mode's diffusivity sums its couplings to the others by the heat flux, and we gave that sum's delta function a Gaussian's standard deviation of 1 meV, which is four spacings of the lower half of the modes. The modes have Bose–Einstein statistics, and the structure is frozen at every temperature. Anharmonicity, the long free paths of sound waves, any electrons' heat and a film's interfaces are left out.", "known_error": "It usually reads low, and it failed its check on films. For about 55 bulk oxide glasses at room temperature, it gave a median 0.8 of the measured value, and 0.65 to 1.1 for eight in ten. About a quarter of those were measured as diffusivities, which we multiplied by our own heat capacities. For 19 oxide and nitride films the median was 0.8 too, but that range was 0.5 to 1.6, and it predicted the changes between one laboratory's films no better than assuming none. In–Zn and In–Ga–Zn oxides read 0.45 to 0.75, and no oxide of Hf or Zr could be checked. Other temperatures are nearly unchecked, and the cold values can be much lower still, as Si₃N₄'s was at 100 K.", "at_300_k_w_per_m_k": 0.672, "along_x_y_and_z_at_300_k_w_per_m_k": [0.724, 0.651, 0.642], "by_temperature_w_per_m_k": {"100 K": 0.344, "150 K": 0.468, "200 K": 0.559, "250 K": 0.625, "300 K": 0.672, "400 K": 0.733, "500 K": 0.767, "600 K": 0.788}}, "dielectric_response": {"method": "Perturbation theory in r²SCAN+rVV10 by our DFT code, on a shifted 2×2×2 mesh, with the ions' part from the harmonic modes at Γ. One soft mode can dominate that part in a cell.", "known_error": "These weren't themselves checked against measurements. In 356 oxide cells both constants were a median 2% above those of a method in VASP, whose static constant erred by about 25% against measured oxides. That one was 1.6 to 1.8 times too high for five of nine films with much La or Zr, and only 0.4 to 0.6 of the four highest measured constants, those of Nb₂O₅, SrTa₂O₆, LaLuO₃ and a bismuth borate.", "electronic_dielectric_constant": 5.03, "static_dielectric_constant": 35.2, "mean_born_charges_e": {"Bi": 4.64, "O": -2.64, "Ta": 6.24, "Ti": 5.04}}, "run_times": ["r²SCAN+rVV10 relaxation, perturbation theory with a field and Allen–Feldman sums in our DFT code (99 atoms): 635 s on 16 vCPUs (AMD EPYC)."]}